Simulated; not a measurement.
{"formula": "SrS", "space_group": "Fm-3m", "property": "relaxed structure and ground state", "method": {"name": "AM05", "program": "VASP 6.6.1", "in_general": "The crystal is relaxed with density functional theory in VASP, a plane-wave PAW code, using AM05, a GGA functional, with spin. DFT starts from a learned potential's guess (PET-MAD or PET-OMat) where that lies near the starting structure, and from the starting structure too where the guess goes far. A few collinear magnetic orders are tried wherever a moment survives, and the relaxation keeps the starting symmetry unless such an order lowers it. All this is at 0 K, for perfectly ordered crystals, without zero-point energy, spin–orbit coupling, a Hubbard U or long-range dispersion forces. VASP gives the energies, forces and stresses, and our own optimiser moves the atoms and the cell, with the stress corrected for the finite cutoff."}, "structure": {"cell": {"a": 5.998}, "sites": [["Sr", "4a", 0, 0, 0], ["S", "4b", 0.5, 0.5, 0.5]], "relaxed_in": "AM05", "starting_structure": "a measured one from the Crystallography Open Database", "before_relaxation": {"space_group": "Fm-3m", "cell": {"a": 6.019}, "sites": [["Sr", "4a", 0, 0, 0], ["S", "4b", 0.5, 0.5, 0.5]]}}, "values": {"volume_Å3_per_atom": 26.97, "density_g_per_cm3": 3.68, "band_gap_eV": 2.4, "least_direct_gap_eV": 2.87, "magnetic_order": "none"}, "measured": ["Measured at an unlisted temperature: a = 6.019 Å (Rutt et al., Chemical Communications, 2006; COD 7101265). The relaxed volume is 1.0% smaller."], "notes_on_the_results": {"notes": ["Relaxed SrS: space group Fm-3m, 2 atoms in the primitive cell, 26.97 Å³ per atom, 3.68 g/cm³", "Neighbours: Sr has 6 S at 3.00 Å [SrS₆ octahedron]. S has 6 Sr at 3.00 Å.", "Elemental S couldn't be calculated in AM05, so there is no formation energy.", "Magnetism: no moments survive from a start with parallel spins.", "Band gap (AM05): 2.40 eV, indirect, from Γ to X. The least direct gap is 2.87 eV, at X."]}, "run_times": {"this_calculation": ["VASP, AM05 single point, 2 runs (2 atoms): 13 s (7×7×7 k-mesh) and 14 s (5×5×5 k-mesh, spin-polarised, light settings) on 16 vCPUs (AMD EPYC).", "The learned potential PET-OMat, finite-difference Hessian to precondition DFT's relaxation (2 atoms): 7 s on 4 vCPUs (AMD EPYC).", "VASP, AM05 relaxation (2 atoms, 5×5×5 k-mesh, 3 steps): 17 s on 16 vCPUs (Intel Xeon).", "VASP, AM05 single point with band energies (2 atoms, 6×6×6 k-mesh, bands at 52 k-points): 13 s on 16 vCPUs (AMD EPYC).", "Together these used 16 vCPU-minutes."]}}